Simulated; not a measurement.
{"formula": "Ba4ZnSn", "space_group": "C2/c", "property": "magnetic ground state among collinear orders", "method": {"name": "r²SCAN", "program": "dft", "known_error": "On metals with no moment on V to Ni or in an f shell in our tests, it told rightly whether a magnet has a net moment or is an antiferromagnet in 4 of 7, gave moments to 7 of 18 that have no magnetic order, and made weak magnets' moments several times too large. Its competing phases and elements may have used any of our builds. Put on one zero, their energies agreed within 0.13 meV per atom in nine of ten, but about one magnetic run in fifty ended in another state."}, "notes": ["The moments are spins alone, and a site's is that within a sphere whose radius is about 0.4 of its atom's shortest bond.", "A label such as Ba1 counts that element's sites, in the structure's order.", "The values with spin–orbit coupling rest on a further run, with no atom moved and the spins started along c. All the others leave it out.", "r²SCAN can give a metal moments that are too large, or that the real one lacks, and can choose the wrong order."], "caution": "Some of these results are doubtful; see the notes after them.", "structure": {"cell": {"a": 10.948, "b": 15.55, "c": 7.965, "beta": 124.05}, "sites": [["Ba", "8f", 0.1246, 0.1799, 0.0918], ["Ba", "8f", 0.1984, 0.4434, 0.2672], ["Zn", "4e", 0, 0.0018, 0.25], ["Sn", "4e", 0, 0.6351, 0.25]], "relaxed_in": "r²SCAN", "starting_structure": "a calculated one from the Alexandria database"}, "values": {"magnetic_order": "ferromagnetic", "kind_of_order_is_decided_in_this_method": true, "net_moment_μB_per_formula_unit": 0.98, "magnetisation_T": 0.041, "site_moments_μB": {"Ba1": 0.04, "Ba2": 0.07, "Zn": 0.38, "Sn": 0.03}, "spin_polarisation_at_fermi_level_percent": -38, "with_spin_orbit": {"sizes_of_spin_moments_μB": {"Zn": 0.36}, "net_spin_moment_μB_per_formula_unit": 0.87}, "without_it_on_the_same_k_points": {"sizes_of_spin_moments_μB": {"Zn": 0.36}, "net_spin_moment_μB_per_formula_unit": 0.87}, "list_of_orders": [{"order": "parallel spins", "energy_meV_per_magnetic_atom": 0}, {"order": "spins opposed in none of the Zn–Zn pairs at 3.98 Å and 1/4 at 9.00 Å", "energy_meV_per_magnetic_atom": 13.8}, {"order": "spins opposed in none of the Zn–Zn pairs at 3.98 Å and half at 9.00 Å", "energy_meV_per_magnetic_atom": 30}, {"order": "spins opposed in half of the Zn–Zn pairs at 3.98 Å and none at 9.00 Å", "energy_meV_per_magnetic_atom": 35}, {"order": "spins opposed in all of the Zn–Zn pairs at 3.98 Å and none at 9.00 Å", "energy_meV_per_magnetic_atom": 74}]}, "ground_state": {"method": "r²SCAN", "program": "dft", "energy_above_hull_meV_per_atom": 80}, "notes_on_the_results": {"notes": ["By their coarse meshes of k-points, the list's energies can be several meV off.", "The polarisation is averaged over about 0.1 eV, and is negative since it favours the minority spin.", "This is the lowest state found from 11 collinear starts. The list's distances and energies, per Zn, are from rougher runs with fewer k-points, on the structure relaxed from parallel spins. With the two compared states relaxed and with the full k-points, the best other state lies 5.1 meV per Zn higher. The list leaves out further states, from +37 up.", "The best other state, which lay at +13.8 meV per Zn in the rougher runs, has relaxed into a structure that differs from the ground state's by a strain of up to 3.6% and shifts of up to 0.29 Å. A start with parallel spins that is relaxed from there reaches no clearly lower form."]}}